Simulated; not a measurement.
{"formula": "CaIrO3", "space_group": "Cmcm", "property": "the elastic constants, and the bulk, shear and Young's moduli", "method": {"name": "small strains, starting from the crystal as relaxed in r²SCAN+D4", "program": "our DFT code", "run_in": "r²SCAN+D4", "as_run": ["Our DFT code strained the relaxed crystal, in r²SCAN+D4."], "in_general": "The cell is strained slightly along each independent direction, its atoms are relaxed, and the elastic constants are read from the stresses, in the ground state's own method and magnetic order. The moduli are Hill's means for a dense polycrystal at 0 K. They say how a perfect crystal gives at first, and nothing of when it yields or breaks. Our DFT code, VASP or ABINIT gives the forces and stresses, and our own scripts fit the constants to them. Outside our DFT code they also relax the atoms, and they correct VASP's stress for its cutoff.", "caveats": ["The ground state's runs didn't search the filling of the open d or f shell, so a state of lower energy, perhaps with a gap, may have been missed."]}, "notes": ["Our DFT code strained the relaxed crystal, in r²SCAN+D4."], "structure": {"cell": {"a": 3.164, "b": 9.738, "c": 7.274}, "sites": [["Ca", "4c", 0, 0.2481, 0.25], ["Ir", "4a", 0, 0, 0], ["O", "4c", 0, 0.9215, 0.25], ["O", "8f", 0, 0.3741, 0.5508]], "relaxed_in": "r²SCAN+D4", "starting_structure": "a measured one from the Crystallography Open Database"}, "values": {"bulk_modulus_in_GPa": 183, "shear_modulus_in_GPa": 84, "Young's_modulus_in_GPa": 219}, "notes_on_the_results": {"notes": ["Elastic constants in GPa (atoms relaxed under strains of about 2%, x along a and y in the plane of a and b): C₁₁ = 423, C₁₂ = 105, C₁₃ = 80.0, C₂₂ = 242, C₂₃ = 137, C₃₃ = 369, C₄₄ = 70.1, C₅₅ = 56.8, C₆₆ = 83.3.", "A polycrystal, by Hill's mean: bulk modulus 183 GPa, shear modulus 84.0 GPa, Young's modulus 219 GPa, Poisson's ratio 0.30.", "A scan of these strained cells with the program dftd4 found no sharp step in D4."]}, "run_times": {"this_calculation": ["Our DFT code, r²SCAN+D4 relaxation in a fixed cell for the elastic constants, 7 runs (20 atoms, 1,296 k-points, spin-polarised): from 6.3 min (6 steps) to 19 min (5 steps) on 16 vCPUs, summing to 80 min.", "dftd4, D4 dispersion coefficients under strain (20 atoms): 1 s on 4 vCPUs (AMD EPYC).", "Together these used 21 vCPU-hours."]}}